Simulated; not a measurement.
{"formula": "LaPdAl3", "space_group": "I-4m2", "property": "relaxed structure and formation energy", "method": {"name": "r²SCAN", "program": "dft", "known_error": "On alloys and other crystals with few anions or none in our tests, it missed measured formation enthalpies by 0.05 eV per atom and volumes by 1.5% on average. Its competing phases and elements may have used any of our builds. Put on one zero, their energies agreed within 0.13 meV per atom in nine of ten, but about one magnetic run in fifty ended in another state."}, "notes": ["A learned potential took the relaxation's first steps, and DFT finished it. No distortion of lower symmetry was looked for, except any that an order of spins or orbitals brings, so the crystal may be unstable against one.", "The hull is built from a list of measured and predicted phases of these elements, in the same method. Most of those were relaxed by a learned potential and then loosely by DFT, which in a few left the potential's cell as it was.", "In our tests the cohesive energies of 22 transition metals missed by 0.4 eV per atom on average, and a compound carries its elements' errors in proportion.", "The states at the Fermi level are averaged over about 0.1 eV.", "A label such as Al1 counts that element's sites, in the structure's order.", "The formation energy is relative to double hcp La, fcc Pd (ferromagnetic in r²SCAN, unlike the real metal; the moments lower that metal by about 10 meV per Pd atom) and fcc Al."], "structure": {"cell": {"a": 4.314, "c": 10.943}, "sites": [["La", "2a", 0, 0, 0], ["Pd", "2c", 0, 0.5, 0.25], ["Al", "2d", 0, 0.5, 0.75], ["Al", "4e", 0, 0, 0.3802]], "relaxed_in": "r²SCAN", "before_relaxation": {"source": "a guess, made by putting other elements into another crystal's structure, and relaxing or resizing it with learned potentials", "space_group": "I-4m2", "cell": {"a": 4.264, "c": 11.025}, "sites": [["La", "2a", 0, 0, 0], ["Pd", "2c", 0, 0.5, 0.25], ["Al", "2d", 0, 0.5, 0.75], ["Al", "4e", 0, 0, 0.3807]]}}, "values": {"formation_energy_eV_per_atom": -0.672, "energy_above_hull_meV_per_atom": 75, "cohesive_energy_eV_per_atom": 4.43, "band_gap_eV": 0.0, "states_at_fermi_level_per_eV_per_atom": 0.44, "unenhanced_sommerfeld_coefficient_mJ_per_K2_per_mol_of_atoms": 1.04, "density_g_per_cm3": 5.32, "volume_Å3_per_atom": 20.36, "magnetic_order": "none", "dimensions_of_bonding": 3, "is_polar": false, "nearest_neighbours_Å": {"Al–Al": 2.58, "Pd–Al": 2.58, "La–Al": 3.32}, "neighbours": {"La": "12 Al (8 at 3.32 and 4 at 3.48 Å) and 4 Pd at 3.48 Å", "Pd": "8 Al (4 at 2.58 and 4 at 3.05 Å) and 4 La at 3.48 Å [distorted cuboctahedron]", "Al1": "4 Al at 2.58 Å, 4 Pd at 3.05 Å and 4 La at 3.48 Å [distorted cuboctahedron]", "Al2": "2 Pd at 2.58 Å, 3 Al (2 at 2.58 and 1 at 2.62 Å) and 4 La at 3.32 Å"}, "lowest_mixture_of_other_formulas": [{"formula": "La2PdAl7", "space_group": "I4_1md", "share_of_atoms": 0.4, "formation_energy_eV_per_atom": -0.611, "structure_is_by_analogy": true}, {"formula": "LaPd2Al3", "space_group": "P6/mmm", "share_of_atoms": 0.36, "formation_energy_eV_per_atom": -0.877, "structure_is_from": "the Materials Project"}, {"formula": "La3Pd2Al7", "space_group": "R-3m", "share_of_atoms": 0.24, "formation_energy_eV_per_atom": -0.714, "structure_is_from": "Alexandria"}], "energy_above_that_mixture_meV_per_atom": 59}, "notes_on_the_results": {"notes": ["The crystal lies 75 meV per atom above another structure of this formula, one from Alexandria in space group I4mm. That structure has a formation energy of −0.747 eV per atom and 20.4 Å³ per atom, and is listed with 5 atoms in its primitive cell. On its own mesh of k-points, that structure's gap is zero in r²SCAN.", "The relaxed crystal is itself among the listed phases, one built by analogy with a form of LaPdGa₃.", "No lower state came from starting with parallel or opposed spins."]}, "run_times": {"relaxation_and_ground_state": ["The learned potential PET-MAD, first guess at the structure, which DFT may not use (5 atoms): 10 s on 4 vCPUs (AMD EPYC).", "r²SCAN single point, 10 runs: from 6 s (5 atoms, 392 k-points, light settings) to 37 s (10 atoms, 200 k-points, spin-polarised, light settings) on 4 vCPUs (Intel Xeon), summing to 2.7 min.", "r²SCAN single point (10 atoms, 256 k-points, spin-polarised, light settings): 15 s on 16 vCPUs (Intel Xeon).", "r²SCAN relaxation (5 atoms, 400 k-points, 6 steps): 18 s on 4 vCPUs (Intel Xeon).", "r²SCAN single point with band energies (5 atoms, 512 k-points, bands at 199 k-points): 25 s on 4 vCPUs (Intel Xeon).", "Together these used 18 vCPU-minutes."]}}